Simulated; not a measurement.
{"formula": "KGaBr4", "space_group": "R3c", "property": "Bader charges", "method": {"name": "r²SCAN+rVV10, with Bader's analysis of the density", "program": "our DFT code", "known_error": "In our tests on over 100 crystals, our DFT code's and VASP's mean charges of an element differed by 0.01 e in the median, and by about 0.3 e at most, in perchlorates, where our DFT code's match a calculation with all the electrons."}, "notes": ["A Bader charge is not an oxidation state: in a salt it's usually smaller, and in an alloy it also counts how the atoms share the space.", "Our own script averages the atoms' charges, and gives any maximum of the density on a bond between two like atoms of a non-metal or metalloid to those atoms.", "The remaining notes are on the crystal's structure and ground state.", "The gap of a halide in r²SCAN+rVV10 is typically 25 to 35% too narrow, by our tests."], "values": {"mean_charges_e": {"K": 0.87, "Ga": 1.4, "Br": -0.57}, "mean_basin_volumes_Å3": {"K": 22.3, "Ga": 12.4, "Br": 39.9}}, "structure": {"cell": {"a": 21.705, "c": 8.762}, "sites": [["K", "18b", 0.0077, 0.2116, 0], ["Ga", "18b", 0.0114, 0.2015, 0.517], ["Br", "18b", 0.0352, 0.12, 0.3968], ["Br", "18b", 0.0485, 0.4905, 0.3282], ["Br", "18b", 0.0662, 0.3884, 1.0015], ["Br", "18b", 0.1933, 0.4414, 0.3487]], "relaxed_in": "r²SCAN+rVV10", "starting_structure": "a calculated one from the Materials Project"}, "ground_state": {"method": "r²SCAN+rVV10", "program": "our DFT code", "energy_above_hull_meV_per_atom": 0, "magnetic_order": "none"}, "notes_on_the_results": {"notes": ["The basins leave out 2% of the cell, where the density is under 0.001 electrons per bohr³."]}, "run_times": {"this_property": ["Our DFT code, r²SCAN+rVV10 single point with Bader charges (36 atoms, 45 k-points): 49 s on 16 vCPUs (AMD EPYC)."]}}